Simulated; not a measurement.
{"formula": "V2Te3Se", "space_group": "C2/m", "property": "plasma frequency and Fermi velocity", "method": {"name": "r²SCAN+rVV10", "program": "The DFT code and BoltzTraP2 26.3.1", "known_error": "In our tests on 28 metals, its plasma frequencies missed the measured ones by 13% in the median and were mostly too high, most of all in the magnets Fe and FeSn, at 1.7 and 2.6 times the measured."}, "notes": ["BoltzTraP2 interpolated the bands from 1487 irreducible k-points. The sums over the Fermi surface are at 300 K, without spin–orbit coupling. The plasma frequency is Drude's, unscreened. All electrons are taken to have one mean free path λ, which isn't calculated. Correlations that make electrons heavier are left out.", "These are the figures of the magnetic order that is given, and can change much with that order.", "The remaining notes are on the crystal's structure and ground state.", "Without a U, r²SCAN+rVV10 can turn an insulating sulfide or selenide with moments into a metal, as r²SCAN did GaV₄S₈ in our tests, though most such metals had no gap in HSE06 either.", "r²SCAN+rVV10 can give a metal moments that are too large, or that the real one lacks, and can choose the wrong order.", "r²SCAN's large moments on V made several metals' volumes over 5% too large in our tests."], "caution": "The crystal's structure or ground state is in some doubt; see the notes after the results.", "structure": {"cell": {"a": 14.129, "b": 3.552, "c": 13.078, "beta": 116.79}, "sites": [["V", "4i", 0.2473, 0, 0.3549], ["V", "4i", 0.2435, 0, 0.8491], ["Te", "4i", 0.1316, 0, 0.4802], ["Te", "4i", 0.1364, 0, 0.9807], ["Te", "4i", 0.3954, 0, 0.7822], ["Se", "4i", 0.3754, 0, 0.2756]], "relaxed_in": "r²SCAN+rVV10", "starting_structure": "a calculated one from the Alexandria database"}, "values": {"plasma_frequency_eV": 2.41, "rms_fermi_velocity_1e5_m_per_s": 3.41, "resistivity_times_mean_free_path_1e-16_ohm_m2": 34.8, "lowest_plasma_frequency_eV": 1.83, "highest_plasma_frequency_eV": 3.17, "resistivity_times_mean_free_path_along_best_axis_1e-16_ohm_m2": 22.3, "resistivity_times_mean_free_path_along_worst_axis_1e-16_ohm_m2": 61.8, "spin_polarisation_of_current_percent": -30}, "ground_state": {"method": "r²SCAN+rVV10", "program": "dft", "energy_above_hull_meV_per_atom": 80, "magnetic_order": "ferromagnetic", "kind_of_order_is_decided_in_this_method": false}, "notes_on_the_results": {"notes": ["The plasma frequency is 3.17 eV along b, 2.00 at 11° from c and 1.83 at 11° from the normal to the bc plane, with a root mean square of 2.41.", "The resistivity times λ is 22.3 × 10⁻¹⁶ Ω m² along b, 39.5 at 5° from c and 61.8 at 5° from the normal to the bc plane, with a harmonic mean of 34.8.", "The mean plasma frequency is 1.42 eV for the majority spin and 1.94 eV for the minority spin, which add in squares. In these sums the two spins have 0.36 and 0.11 states per eV and atom, with root-mean-square velocities of 2.30 and 5.72 × 10⁵ m/s. With one relaxation time, the current's spin polarisation is 30%, in favour of the minority spin.", "The remaining notes are on the crystal's structure and ground state.", "The magnetic order is undecided, since the lowest states are too close to rank with confidence."]}, "run_times": {"this_property": ["r²SCAN+rVV10 single point with band energies, 9 runs (12 atoms, 392 k-points, spin-polarised): from 30 s (bands at 88 k-points) to 91 s (bands at 320 k-points) on 16 vCPUs, summing to 9.0 min.", "BoltzTraP2, band interpolation and Boltzmann transport, 4 runs (12 atoms, 14 bands): from 6 s (88 irreducible k-points) to 19 s (1,487 irreducible k-points) on 4 vCPUs (AMD EPYC), summing to 38 s.", "Together these used 2.4 vCPU-hours."]}}